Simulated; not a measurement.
{"formula": "CaIrBN", "space_group": "P4/nmm", "property": "relaxed structure and formation energy", "method": {"name": "r²SCAN", "program": "dft", "known_error": "On compounds other than oxides and halides in our tests, it missed measured formation enthalpies by 0.06 eV per atom and volumes by 1.6% on average. Its competing phases and elements may have used any of our builds. Put on one zero, their energies agreed within 0.13 meV per atom in nine of ten, but about one magnetic run in fifty ended in another state."}, "notes": ["A learned potential took the relaxation's first steps, and DFT finished it. No distortion of lower symmetry was looked for, except any that an order of spins or orbitals brings, so the crystal may be unstable against one.", "The values with spin–orbit coupling rest on a further run, with no atom moved. All the others leave it out.", "The hull is built from a list of measured and predicted phases of these elements, in the same method. Most of those were relaxed by a learned potential and then loosely by DFT, which in a few left the potential's cell as it was.", "In our tests the cohesive energies of 22 transition metals missed by 0.4 eV per atom on average, and a compound carries its elements' errors in proportion.", "The states at the Fermi level are averaged over about 0.1 eV.", "The formation energy is relative to fcc Ca, fcc Ir, α-rhombohedral B and N₂ molecules.", "Our list of phases has no other structure of this formula, so none was compared."], "structure": {"origin_choice": 2, "cell": {"a": 3.68, "c": 7.786}, "sites": [["Ca", "2c", 0.25, 0.25, 0.3468], ["Ir", "2a", 0.75, 0.25, 0], ["B", "2c", 0.25, 0.25, 0.8308], ["N", "2c", 0.25, 0.25, 0.6529]], "relaxed_in": "r²SCAN", "before_relaxation": {"source": "a calculated one from the Alexandria database", "space_group": "P4/nmm", "origin_choice": 2, "cell": {"a": 3.706, "c": 7.828}, "sites": [["Ca", "2c", 0.25, 0.25, 0.346], ["Ir", "2a", 0.75, 0.25, 0], ["B", "2c", 0.25, 0.25, 0.8294], ["N", "2c", 0.25, 0.25, 0.652]]}}, "values": {"formation_energy_eV_per_atom": -0.965, "energy_above_hull_meV_per_atom": 74, "cohesive_energy_eV_per_atom": 6.01, "band_gap_eV": 0.0, "states_at_fermi_level_per_eV_per_atom": 0.33, "unenhanced_sommerfeld_coefficient_mJ_per_K2_per_mol_of_atoms": 0.77, "density_g_per_cm3": 8.1, "volume_Å3_per_atom": 13.18, "magnetic_order": "none", "formation_energy_with_spin_orbit_eV_per_atom": -0.962, "band_gap_with_spin_orbit_eV": 0.0, "states_at_fermi_level_with_spin_orbit_per_eV_per_atom": 0.38, "dimensions_of_bonding": 3, "is_polar": false, "nearest_neighbours_Å": {"B–N": 1.39, "Ir–B": 2.26, "Ca–N": 2.38}, "neighbours": {"Ca": "5 N (1 at 2.38 and 4 at 2.60 Å) [CaN₅ square pyramid]", "Ir": "4 B at 2.26 Å and 4 Ir at 2.60 Å [IrB₄ tetrahedron]", "B": "1 N at 1.39 Å and 4 Ir at 2.26 Å", "N": "1 B at 1.39 Å and 5 Ca (1 at 2.38 and 4 at 2.60 Å)"}, "shortest_distances_of_other_pairs_Å": {"Ca–Ir": 3.27, "Ca–Ca": 3.53}, "lowest_mixture_of_other_formulas": [{"formula": "Ca3B2N4", "space_group": "Cmce", "share_of_atoms": 0.375, "formation_energy_eV_per_atom": -1.361, "structure_is_from": "the Materials Project"}, {"formula": "CaIr2", "space_group": "P6_3/mmc", "share_of_atoms": 0.25, "formation_energy_eV_per_atom": -0.545, "structure_is_by_analogy": true}, {"formula": "CaIr2B2", "space_group": "Fddd", "share_of_atoms": 0.208, "formation_energy_eV_per_atom": -0.779, "structure_is_from": "the Materials Project"}, {"formula": "BN", "space_group": "P6_3/mmc", "share_of_atoms": 0.167, "formation_energy_eV_per_atom": -1.379, "structure_is_from": "the Materials Project"}], "energy_above_that_mixture_meV_per_atom": 74}, "notes_on_the_results": {"notes": ["Through its 5 N, Ca shares edges with 8 Ca, and corners with 4 Ca (Ca–N–Ca 180°). That count leaves out Ir and B.", "No lower state came from starting with parallel or opposed spins."]}, "run_times": {"relaxation_and_ground_state": ["The learned potential PET-MAD, first guess at the structure, which DFT may not use (8 atoms): 12 s on 4 vCPUs (Intel Xeon).", "r²SCAN single point, 10 runs: from 5 s (8 atoms, 72 k-points, spin-polarised) to 23 s (16 atoms, 196 k-points, spin-polarised, light settings) on 4 vCPUs, summing to 1.8 min.", "r²SCAN single point, 2 runs (16 atoms, spin-polarised, light settings): 7 s (147 k-points) and 16 s (150 k-points) on 16 vCPUs (Intel Xeon).", "r²SCAN relaxation (8 atoms, 384 k-points, 6 steps): 10 s on 4 vCPUs (AMD EPYC).", "r²SCAN single point with band energies (8 atoms, 432 k-points, bands at 205 k-points): 23 s on 4 vCPUs (AMD EPYC).", "r²SCAN single point with density of states (8 atoms, 216 k-points, 1,728-point k-mesh for the density of states): 11 s on 4 vCPUs (AMD EPYC).", "r²SCAN+SOC single point with density of states (8 atoms, 216 k-points, 1,728-point k-mesh for the density of states): 25 s on 16 vCPUs (Intel Xeon).", "Together these used 24 vCPU-minutes."]}}